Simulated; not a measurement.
{"property": "hyperfine couplings of a paramagnetic defect, as ESR and ENDOR would see them", "host": "wurtzite GaN", "formula": "GaN", "defect": "Zn on a site of Ga next to Zn on a site of Ga", "symbol": "Zn_Ga–Zn_Ga", "charge": 0, "spin_S": "1", "method": "Every coupling is calculated by DFT, and not measured, in the plane-wave PAW program VASP 6.6.1 (a patched build), with the tensors as in Szász, Hornos, Marsman and Gali (Phys. Rev. B 88, 075202). Each is under its method's name: the screened hybrid HSE06; DD-PBE0, an unscreened hybrid with a share of 1/ε∞ = 0.184 of exact exchange (with ε∞ from r²SCAN in our DFT code); the meta-GGA r²SCAN; or the GGA PBEsol. With less exact exchange a trapped carrier tends to spread further. The cell has 156 sites, on r²SCAN's lattice from our DFT code, with the Γ point alone, a cutoff of 405 eV and the PAW files Ga_d_GW, N and Zn_GW. The starting structure and the spin came from an earlier search over sites, shapes and spins, in r²SCAN and HSE06 in our DFT code. HSE06 relaxed it at that spin, aiming at forces under 0.05 eV/Å. Each method was then made self-consistent at that one structure and spin, from HSE06's orbitals. To show the one k-point's error, which is probably smaller in the hybrids, PBEsol was also run on a 2×2×2 Monkhorst–Pack mesh. The contact term includes VASP's perturbative term for the core's polarisation at N, which VASP finds with a GGA's potential in every method. It leaves out the frozen core's polarisation at Ga and Zn. No zero-field splitting is given, since this method can't give one for spins on heavier atoms or on separate anions. The calculation is scalar-relativistic, with no spin–orbit coupling, and so has no g shift and no orbital term. It has no vibrations either. Nuclear spins, moments and abundances are from EasySpin's table, after Stone (IAEA INDC(NDS)-0658 and 0650). For Zn the quadrupole moment is from Stone's later table (INDC(NDS)-0833).", "lab_check": "For nuclei other than transition-metal guests' own, the method passed its check against 73 measured couplings of 45 centres: HSE06's median error in a coupling's size was 7%, with 65 within 30%. DD-PBE0's was 7%, r²SCAN's 10% and PBEsol's 19%. HSE06's median error in 16 measured quadrupole couplings' sizes was 8%, and 58 of 71 centres had the point group of their source's model. Signs weren't checked, and many of the measured values were read from abstracts or from others' tables. Another 8 measured centres have no finished calculation.", "known_error": "In tests in HSE06 on a few centres, the largest coupling of the atom with the most spin changed by up to 7% in a cell twice as large (5 centres, in SiC, AlN, Si₃N₄ and HfO₂), by up to 3% with a higher cutoff and finer grids (9 centres), and by under 1% when relaxed further (10). In the first two of those tests, weaker couplings changed by up to 11% and 6%. All of those were at the Γ point. For five more centres in smaller cells of InGaZnO₄, In₂O₃ and ZnO, three of them at a mean-value point, the higher cutoff and finer grids changed none by over 4%. In narrower gaps the spin reaches further, and the errors are larger: for Se⁺ in Si, in PBEsol, 512 sites on a mesh changed the nearest Si's coupling by about 20%, and a weaker one by over a factor of two. Each PAW file was tested on a few small radicals or free ions, against all-electron X2C in PySCF in the same functional, with the coupling's operator by our own code. Each isotope below has VASP's error in a for the worst test with s-like spin, and for the worst with pure p or d spin, whose a comes from polarisation alone, where there was such a test. Those errors are percentages of the all-electron HSE06 value, and a positive one lies on the side away from zero. With p or d spin, much of r²SCAN's and PBEsol's difference from HSE06 in a is this error in the core's treatment, so b and the atoms' spins compare the functionals more fairly. The field gradients weren't tested in that way. Quadrupole couplings of B, Zn, Ga, Ge and In may be somewhat off. Searching 61 defects again, with three times the random moves, found a lower state at 7 of their 183 stable charges (4%).", "definitions": "Couplings are for H = S·A·I, with the state's whole spin S, and include the sign of the isotope's magnetic moment. The isotropic part a is the contact term. The axial part b is half of the dipolar principal value of largest size, so an axial tensor has a + 2b along its axis and a − b across it. At g = 2, 28.0 MHz splits a line by 1 mT. Vzz is the electric field gradient's principal value of largest size, and η is |Vxx − Vyy|/|Vzz|. In the methods other than HSE06, b and Vzz are from the principal values whose axes lie nearest to HSE06's. An atom's spin is the net spin, in electrons, of all the space that is nearer to it than to any other atom, so a vacancy's is shared among its neighbours. The parts by angular momentum are those within its PAW sphere, which misses much of a diffuse orbital and can take in some of a neighbour's. Places are in Å from the defect's middle. They and the axes are in the Cartesian frame of the primitive cell below. A small v is a vacancy.", "notes": ["In HSE06 12% of the net spin lies on the half of the cell's atoms that are furthest from the defect and from its main spins, so its couplings probably depend on the cell's size.", "In PBEsol on the mesh a level is partly filled, or a filled one lies above an empty one, so there the state isn't a gapped ground state at this spin."], "structure_in_HSE06": {"in_words": "One Zn lies on a 4-fold site of Ga, with 4 N at 1.99 to 2.06 Å. One Zn lies on a 4-fold site of Ga, with 4 N at 1.99 to 2.06 Å.", "atoms_as_element_x_y_z_spin": ["Zn -1.61 0.00 0.00 0.04", "Zn 1.61 0.00 0.00 0.04", "N 1.59 -0.05 1.99 0.04", "N -1.59 -0.05 1.99 0.04", "N -1.59 1.87 -0.71 0.09", "N 1.59 1.87 -0.71 0.09", "N 3.21 -1.00 -0.71 0.14", "N -3.21 -1.00 -0.71 0.14", "N 0.00 -1.05 -0.74 0.60"]}, "spin_on_all_atoms_by_element": {"HSE06": {"Ga": -0.09, "N": 2.0, "Zn": 0.09}, "DD-PBE0": {"Ga": -0.06, "N": 1.97, "Zn": 0.09}, "r²SCAN": {"Ga": -0.06, "N": 1.95, "Zn": 0.1}, "PBEsol": {"Ga": 0.02, "N": 1.87, "Zn": 0.11}, "PBEsol on the mesh": {"Ga": 0.03, "N": 1.85, "Zn": 0.12}}, "isotopes": {"⁶⁷Zn": {"I": "5/2", "γ/2π_MHz/T": 2.669, "Q_barn": 0.122, "natural_abundance_percent": 4.1, "tests_on_radicals": {"with s-like spin": {"all_electron_a_in_HSE06_MHz": 577, "VASP's_error_percent": {"HSE06": -2, "r²SCAN": -1, "PBEsol": 0}}, "VASP's_error_in_b_in_HSE06_percent": 3}}, "⁶⁹Ga": {"I": "3/2", "γ/2π_MHz/T": 10.248, "Q_barn": 0.171, "natural_abundance_percent": 60.108, "tests_on_radicals": {"with s-like spin": {"all_electron_a_in_HSE06_MHz": 1783, "VASP's_error_percent": {"HSE06": -1, "r²SCAN": -3, "PBEsol": 0}}, "with pure p spin": {"all_electron_a_in_HSE06_MHz": -310, "VASP's_error_percent": {"HSE06": 22, "r²SCAN": 31, "PBEsol": 5}}, "VASP's_error_in_b_in_HSE06_percent": -2}}, "¹⁴N": {"I": "1", "γ/2π_MHz/T": 3.078, "Q_barn": 0.02044, "natural_abundance_percent": 99.632, "tests_on_radicals": {"with s-like spin": {"all_electron_a_in_HSE06_MHz": 127, "VASP's_error_percent": {"HSE06": 2, "r²SCAN": 13, "PBEsol": 5}}, "with pure p spin": {"all_electron_a_in_HSE06_MHz": 26.2, "VASP's_error_percent": {"HSE06": 6, "r²SCAN": 67, "PBEsol": 22}}, "VASP's_error_in_b_in_HSE06_percent": 3}}}, "about_the_shells": "No symmetry was imposed on the runs. The approximate point group has those of the crystal's operations that keep the nearby atoms within 0.07 Å (0.2 Å in a flexible network, if its bonds match), and the main spins and their couplings within 15%, in HSE06 or on a mesh if one was run. Spins and tensors are averaged over it, since the supercell and its k-point often have less symmetry than the defect. Where they split like nuclei by more than that, the group found is too low. A shell is the nuclei of one element that lie about as far from the defect's middle and whose principal values match within about 5% of the largest, by symmetry or by chance. Its values are their mean, and its place, neighbours and axis are those of one of them. Only the defect's own atoms, those with the most spin and the most strongly coupled are given, and none that lies nearly as close to the defect's image in the next cell. The values are for one frozen structure, whose spin can be gathered on fewer atoms than ESR finds. A real centre that hops or tunnels between like distortions shows their average, and one on another of the host's sites may differ.", "approximate_point_group": "Cs", "shells": [{"nucleus": "⁶⁷Zn", "count": 2, "role": "the defect's own", "place_Å": "-1.61 0.00 0.00", "from_the_nearest_atom_with_the_most_spin_Å": 2.06, "neighbours": "4 N at 1.99 to 2.06 Å", "spin_on_each_atom": {"HSE06": 0.043, "DD-PBE0": 0.046, "r²SCAN": 0.052, "PBEsol": 0.055, "PBEsol on the mesh": 0.062}, "spin_in_its_sphere_in_HSE06": {"s": -0.013, "p": 0.015, "d": 0.048}, "isotropic_a_MHz": {"HSE06": -28.3, "DD-PBE0": -25.5, "r²SCAN": -22.3, "PBEsol": -12.3, "PBEsol on the mesh": -13.4}, "axial_b_MHz": {"HSE06": 2.86, "DD-PBE0": 2.74, "r²SCAN": 2.49, "PBEsol": 2.21, "PBEsol on the mesh": 2.17}, "principal_values_in_HSE06_MHz": [-33.1, -29.1, -22.5], "axis_of_b_in_HSE06": "0.83 -0.50 -0.24", "quadrupole_coupling_eQVzz/h_MHz": {"HSE06": 18.5, "DD-PBE0": 17.5, "r²SCAN": 15.6, "PBEsol": 13.8, "PBEsol on the mesh": 13.9}, "η_in_HSE06": 0.58}, {"nucleus": "⁶⁹Ga", "count": 1, "place_Å": "0.00 -2.84 -0.03", "from_the_nearest_atom_with_the_most_spin_Å": 1.93, "neighbours": "4 N at 1.93 to 1.94 Å", "spin_on_each_atom": {"HSE06": -0.006, "DD-PBE0": -0.004, "r²SCAN": -0.003, "PBEsol": 0.003, "PBEsol on the mesh": 0.002}, "spin_in_its_sphere_in_HSE06": {"s": -0.007, "p": -0.009, "d": 0.012}, "isotropic_a_MHz": {"HSE06": -65.0, "DD-PBE0": -59.7, "r²SCAN": -57.2, "PBEsol": -36.4, "PBEsol on the mesh": -35.8}, "axial_b_MHz": {"HSE06": 1.21, "DD-PBE0": 1.48, "r²SCAN": 1.48, "PBEsol": 1.94, "PBEsol on the mesh": 1.44}, "principal_values_in_HSE06_MHz": [-67.1, -65.3, -62.5], "axis_of_b_in_HSE06": "0.00 1.00 -0.04", "quadrupole_coupling_eQVzz/h_MHz": {"HSE06": 4.09, "DD-PBE0": 3.78, "r²SCAN": 3.31, "PBEsol on the mesh": 3.24}, "η_in_HSE06": 0.78}, {"nucleus": "⁶⁹Ga", "count": 1, "place_Å": "0.00 -0.97 -2.67", "from_the_nearest_atom_with_the_most_spin_Å": 1.93, "neighbours": "4 N at 1.93 to 1.95 Å", "spin_on_each_atom": {"HSE06": -0.007, "DD-PBE0": -0.005, "r²SCAN": -0.005, "PBEsol": 0.0, "PBEsol on the mesh": 0.002}, "spin_in_its_sphere_in_HSE06": {"s": -0.006, "p": -0.012, "d": 0.011}, "isotropic_a_MHz": {"HSE06": -55.1, "DD-PBE0": -50.5, "r²SCAN": -51.2, "PBEsol": -34.6, "PBEsol on the mesh": -35.4}, "axial_b_MHz": {"HSE06": -0.62, "DD-PBE0": -0.54, "r²SCAN": -0.61, "PBEsol": -0.33, "PBEsol on the mesh": 0.69}, "principal_values_in_HSE06_MHz": [-56.4, -54.7, -54.3], "axis_of_b_in_HSE06": "0.00 0.41 0.91", "quadrupole_coupling_eQVzz/h_MHz": {"PBEsol": 4.59, "PBEsol on the mesh": 3.55}, "η_in_HSE06": 0.9}, {"nucleus": "⁶⁹Ga", "count": 1, "place_Å": "0.00 2.72 -0.04", "from_the_nearest_atom_with_the_most_spin_Å": 3.83, "neighbours": "4 N at 1.92 to 1.96 Å", "spin_on_each_atom": {"HSE06": -0.004, "DD-PBE0": -0.003, "r²SCAN": -0.001, "PBEsol": 0.002, "PBEsol on the mesh": 0.002}, "spin_in_its_sphere_in_HSE06": {"s": -0.004, "p": -0.004, "d": 0.008}, "isotropic_a_MHz": {"HSE06": -38.8, "DD-PBE0": -35.1, "r²SCAN": -32.7, "PBEsol": -21.1, "PBEsol on the mesh": -19.3}, "axial_b_MHz": {"HSE06": 0.93, "DD-PBE0": 0.81, "r²SCAN": 0.55, "PBEsol": 0.41, "PBEsol on the mesh": 0.3}, "principal_values_in_HSE06_MHz": [-40.4, -39.1, -37.0], "axis_of_b_in_HSE06": "0.00 1.00 0.06", "quadrupole_coupling_eQVzz/h_MHz": {"HSE06": -10.7, "DD-PBE0": -10.5, "r²SCAN": -10.1, "PBEsol": -9.72, "PBEsol on the mesh": -9.77}, "η_in_HSE06": 0.72}, {"nucleus": "¹⁴N", "count": 1, "role": "the one with the most spin in HSE06", "place_Å": "0.00 -1.05 -0.74", "neighbours": "2 Ga at 1.93 Å and 2 Zn at 2.06 Å", "spin_on_each_atom": {"HSE06": 0.603, "DD-PBE0": 0.55, "r²SCAN": 0.465, "PBEsol": 0.38, "PBEsol on the mesh": 0.405}, "spin_in_its_sphere_in_HSE06": {"s": 0.015, "p": 0.416}, "isotropic_a_MHz": {"HSE06": 10.1, "DD-PBE0": 8.59, "r²SCAN": 15.1, "PBEsol": 5.75, "PBEsol on the mesh": 6.02}, "core's_part_of_a_in_HSE06_MHz": -15.3, "axial_b_MHz": {"HSE06": 12.1, "DD-PBE0": 10.7, "r²SCAN": 8.07, "PBEsol": 5.52, "PBEsol on the mesh": 6.41}, "principal_values_in_HSE06_MHz": [34.4, -4.84, 0.77], "axis_of_b_in_HSE06": "1.00 0.00 0.00", "quadrupole_coupling_eQVzz/h_MHz": {"HSE06": 3.53, "DD-PBE0": 2.98, "r²SCAN": 1.92, "PBEsol": 1.09, "PBEsol on the mesh": 1.44}, "η_in_HSE06": 0.24}, {"nucleus": "⁶⁹Ga", "count": 2, "place_Å": "-3.18 -2.81 -0.04", "from_the_nearest_atom_with_the_most_spin_Å": 3.7, "neighbours": "4 N at 1.92 to 1.95 Å", "spin_on_each_atom": {"HSE06": -0.003, "DD-PBE0": -0.002, "r²SCAN": -0.002, "PBEsol": 0.0, "PBEsol on the mesh": 0.0}, "spin_in_its_sphere_in_HSE06": {"s": -0.003, "p": -0.002, "d": 0.004}, "isotropic_a_MHz": {"HSE06": -24.2, "DD-PBE0": -22.9, "r²SCAN": -24.0, "PBEsol": -16.6, "PBEsol on the mesh": -15.8}, "axial_b_MHz": {"HSE06": 0.56, "DD-PBE0": 0.58, "r²SCAN": 0.5, "PBEsol": 0.55, "PBEsol on the mesh": 0.43}, "principal_values_in_HSE06_MHz": [-25.2, -24.4, -23.1], "axis_of_b_in_HSE06": "0.17 0.96 -0.22", "quadrupole_coupling_eQVzz/h_MHz": {"HSE06": -5.96, "DD-PBE0": -5.92, "r²SCAN": -6.14, "PBEsol": -6.35, "PBEsol on the mesh": -6.22}, "η_in_HSE06": 0.14}, {"nucleus": "⁶⁹Ga", "count": 1, "place_Å": "0.00 -0.96 2.56", "from_the_nearest_atom_with_the_most_spin_Å": 3.3, "neighbours": "4 N at 1.92 to 1.97 Å", "spin_on_each_atom": {"HSE06": -0.001, "DD-PBE0": 0.0, "r²SCAN": 0.001, "PBEsol": 0.002, "PBEsol on the mesh": 0.002}, "spin_in_its_sphere_in_HSE06": {"s": -0.002, "p": 0.001, "d": 0.004}, "isotropic_a_MHz": {"HSE06": -19.3, "DD-PBE0": -18.9, "r²SCAN": -19.0, "PBEsol": -13.0, "PBEsol on the mesh": -15.0}, "axial_b_MHz": {"HSE06": 0.61, "DD-PBE0": 0.74, "r²SCAN": 0.83, "PBEsol": 0.91, "PBEsol on the mesh": 0.82}, "principal_values_in_HSE06_MHz": [-20.4, -19.5, -18.1], "axis_of_b_in_HSE06": "1.00 0.00 0.00", "quadrupole_coupling_eQVzz/h_MHz": {"HSE06": -10.9, "DD-PBE0": -10.6, "r²SCAN": -10.4, "PBEsol": -10.2, "PBEsol on the mesh": -9.9}, "η_in_HSE06": 0.57}, {"nucleus": "¹⁴N", "count": 2, "place_Å": "3.21 -1.00 -0.71", "from_the_nearest_atom_with_the_most_spin_Å": 3.21, "neighbours": "3 Ga at 1.92 to 1.94 Å and 1 Zn at 2.02 Å", "spin_on_each_atom": {"HSE06": 0.142, "DD-PBE0": 0.144, "r²SCAN": 0.14, "PBEsol": 0.127, "PBEsol on the mesh": 0.137}, "spin_in_its_sphere_in_HSE06": {"s": 0.005, "p": 0.103}, "isotropic_a_MHz": {"HSE06": 4.79, "DD-PBE0": 4.3, "r²SCAN": 6.01, "PBEsol": 3.23, "PBEsol on the mesh": 3.49}, "core's_part_of_a_in_HSE06_MHz": -3.83, "axial_b_MHz": {"HSE06": 2.9, "DD-PBE0": 2.96, "r²SCAN": 2.82, "PBEsol": 2.42, "PBEsol on the mesh": 2.68}, "principal_values_in_HSE06_MHz": [10.6, 2.77, 1.02], "axis_of_b_in_HSE06": "0.91 -0.38 -0.15", "quadrupole_coupling_eQVzz/h_MHz": {"HSE06": 0.35, "DD-PBE0": 0.37, "r²SCAN": 0.3, "PBEsol": 0.23, "PBEsol on the mesh": 0.28}, "η_in_HSE06": 0.99}], "agreement_between_methods": {"about": "Each is against HSE06. The overlap is 1 − Σ|s − s′|/Σ(|s| + |s′|) over all atoms, and is 1 where their spins are the same. The counts and the mean are over the shells above that have a principal value of 5 MHz or more in HSE06, and the mean is of the changes' sizes, in the principal value whose axis lies nearest to that of HSE06's largest.", "DD-PBE0": {"overlap_of_the_atoms'_spins": 0.97, "shells_with_the_same_sign_of_a": "8 of 8", "same_strongest_shell": true, "mean_change_in_the_largest_principal_value_percent": 7}, "r²SCAN": {"overlap_of_the_atoms'_spins": 0.92, "shells_with_the_same_sign_of_a": "8 of 8", "same_strongest_shell": true, "mean_change_in_the_largest_principal_value_percent": 9}, "PBEsol": {"overlap_of_the_atoms'_spins": 0.86, "shells_with_the_same_sign_of_a": "8 of 8", "same_strongest_shell": true, "mean_change_in_the_largest_principal_value_percent": 38}}, "host_crystal": {"space_group": "P6_3mc", "primitive_cell_Å": ["3.1839 0.0000 0.0000", "-1.5920 2.7574 0.0000", "0.0000 0.0000 5.1846"], "supercell_matrix": [[3, -1, 1], [-2, -3, 2], [1, -2, -2]], "nearest_image_Å": 12.6}, "run_times": ["a rough start in PBEsol or PBEsol+U, an HSE06 relaxation, and the couplings in HSE06 and then in the three other methods, and in PBEsol on a mesh, in VASP (156 atoms): 13,733 s on 32 vCPUs (AMD EPYC)."]}